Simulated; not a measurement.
{"formula": "CsY(CO3)2", "space_group": "C2/c", "property": "effective masses", "method": {"name": "r²SCAN without spin–orbit coupling or phonons, as the bare bands' conductivity masses, averaged over each edge's carriers at 300 K", "program": "The DFT code and BoltzTraP2 26.3.1", "known_error": "We have no test on bands as narrow as its holes', whose masses depend strongly on the functional, and whose real carriers often hop as small polarons, while in our tests the electrons' masses of 12 semiconductors were 8% off HSE06's."}, "notes": ["A carrier's mass is the harmonic mean over directions.", "The distance to the next band is the least at one k-point, among the states within 0.1 eV of the edge.", "Coordinates of k are in the reciprocal axes of the conventional cell.", "The remaining notes are on the crystal's structure and ground state.", "The gap in r²SCAN is typically 20 to 30% too narrow, by our tests."], "caution": "The crystal's structure or ground state is in some doubt; see the notes after the results.", "structure": {"cell": {"a": 9.031, "b": 9.225, "c": 7.325, "beta": 111.06}, "sites": [["Cs", "4e", 0, 0.0959, 0.25], ["Y", "4e", 0, 0.5939, 0.25], ["C", "8f", 0.2186, 0.3713, 0.2352], ["O", "8f", 0.0825, 0.378, 0.0902], ["O", "8f", 0.1767, 0.2227, 0.7566], ["O", "8f", 0.2389, 0.4657, 0.3708]], "relaxed_in": "r²SCAN", "starting_structure": "a calculated one from the Alexandria database"}, "values": {"electron_mass_mₑ": 1.2, "electron_masses_by_direction_mₑ": {"at 10° from a": 0.92, "along b": 1.2, "at 10° from the normal to the ab plane": 1.9}, "electron_density_of_states_mass_mₑ": 1.2, "effective_density_of_conduction_states_at_300_K_per_cm3": 3.5e+19, "conduction_bottom_at": "zone-boundary point k = (0, 1, 0)", "distance_to_the_next_conduction_band_eV": 0.22, "hole_mass_mₑ": 3.5, "hole_masses_by_direction_mₑ": {"at 15° from [101]": 1.8, "along b": 4.1, "at 2° from [10−1]": 17}, "hole_density_of_states_mass_mₑ": 5.2, "effective_density_of_valence_states_at_300_K_per_cm3": 3e+20, "valence_top_at": "zone-boundary point k = (0, 1, 0)", "distance_to_the_next_valence_band_eV": 0.18}, "ground_state": {"method": "r²SCAN", "program": "dft", "energy_above_hull_meV_per_atom": 12, "magnetic_order": "none"}, "notes_on_the_results": {"notes": ["The remaining notes are on the crystal's structure and ground state.", "The crystal lies 12 meV per atom above another structure of this formula, one built by analogy with a form of CsGdC₂O₆, in space group P-1."]}, "run_times": {"this_property": ["r²SCAN single point with band energies, 5 runs (20 atoms, 45 k-points): from 15 s (bands at 320 k-points) to 21 s (bands at 280 k-points) on 16 vCPUs, summing to 88 s.", "BoltzTraP2, band interpolation and Boltzmann transport (20 atoms, 6 bands, 577 irreducible k-points): 6 s on 4 vCPUs (AMD EPYC).", "Together these used 24 vCPU-minutes."]}}